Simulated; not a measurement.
{"material": "amorphous SiO₂/largely crystalline HfO₂ with an oxide layer of 75% Be and 25% Ca", "family": "dipole layers between amorphous silica and largely crystalline hafnia", "design": {"dopant": "Be", "codopant": "Ca", "share": 25}, "added_cations_1e14_per_cm2": {"Be": 5.44, "Ca": 1.81}, "method": "Learned potentials made this structure. NEP89 quenched the two films, and PET-MAD relaxed them, and then, with every mass set to 25 u, melted the middle of the stack at 5000 K, held it at 3200 K for 4.5 ps, cooled it to 1400 K in 9 ps and then to 100 K, and relaxed it. r²SCAN at 500 eV (PAW, Γ point, dipole correction) then relaxed it for up to 12 steps, towards 0.12 eV/Å. Atoms tagged 0 stayed where the potentials put them, and those tagged 2 moved as one body. The undoped stacks' and crystalline oxides' values were calculated beforehand in the DFT code, with the same PAW files. A threshold shift is the vacuum step of a blank, which is the same stack with a layer of HfO₂, less this stack's.", "check_against_measurements": "This method missed its check: for six elements, differences between mean shifts were 0.32 V off, where 0.25 was allowed and predicting no change gives 0.44. That supports a large change's direction, and not its size. The other quantities are unchecked. No measured shift was compared for Be. No measured shift was compared for Ca.", "limits": "There is no silicon channel, gate metal or fixed charge, and the layer was put at the interface by hand. The potentials have no explicit long-range electrostatics. PET-MAD's energies favour large dipoles more than r²SCAN's do, so it probably exaggerates differences between layers. The slab's free faces can set its gap. The melt's height is fixed by an assumed volume for each oxide, which the added thickness mostly repeats.", "note": "This is one small glass. Its step scatters from glass to glass by 0.6 to 1.2 V, depending on the layer, so only the mean of many is a prediction. A state's shares are as the DFT code divides it among the atoms, and another division would give other shares.", "zero_of_the_shifts": "The blank only adds HfO₂ to HfO₂, which should shift nothing, yet its vacuum step lies 0.26 ± 0.05 V from that of the stack with no layer, for an unknown cause. So the zero of these shifts is unsure by about that much, and those from the blank were mostly more negative than the measured ones. This layer's mean shift is negative from the blank and positive from the stack with no layer, so the calculation doesn't show which way it moves a threshold.", "threshold_shift_of_all_cells_V": {"mean": -0.222, "standard_error": 0.069, "cells": 128, "mean_from_the_stack_with_no_layer": 0.042}, "r2SCAN": {"vacuum_step_hafnia_less_silica_eV": -2.267, "slab_gap_eV": 3.311, "highest_filled_state_shares": {"Si": 0.04, "O": 0.93, "Hf": 0.01, "Be": 0.0, "Ca": 0.02}, "lowest_empty_state_shares": {"Si": 0.0, "O": 0.41, "Hf": 0.59, "Be": 0.01, "Ca": 0.0}, "threshold_shift_V": -0.038, "largest_force_left_eV_per_angstrom": 0.181, "dopants": {"Be": {"effective_coordination_number": 3.24, "oxygen_bond_angstrom": 1.583, "share_of_its_oxygens_on_Si": 0.5, "share_of_its_oxygens_on_Hf": 0.75}, "Ca": {"effective_coordination_number": 5.07, "oxygen_bond_angstrom": 2.406, "share_of_its_oxygens_on_Si": 0.62, "share_of_its_oxygens_on_Hf": 0.77}}, "Si_O_Si_bridges": 37, "oxygens_on_one_Si": 22, "O_O_bonds": 0}, "structure_from_the_learned_potentials": {"cell_angstrom": [10.5, 10.5, 28.0], "elements": "Si O Si Si Si O O Si O O Si O O O O O Si O Si O O O O Si O Si Si O O O O Si O O O Si Si Si O O O Si Si Si Si O Si O O O O O O Si O O Si O O O O O O O O O Si O O Si O O Hf Hf O O O O Hf O Hf O O O O O O O Hf O O O O Hf Hf O O O Hf Hf O O Hf Hf O O O Hf O O O O O O O Hf Hf O Hf O O O O O O O O Hf O Hf O Hf Hf O O Hf O Hf O Hf O Hf Hf O O O O O Be Be O Be Be Ca O Ca O Be O Be", "tags": "0001010000011000011101010110001101000011101101101010110000110100111010112122212111221112112122221221222122112211222122111122111212112112212211111111111111111111", "positions_angstrom": [[4.517, 4.554, 6.21], [3.075, 4.313, 6.903], [4.161, 9.939, 6.227], [7.524, 10.266, 12.662], [8.043, 7.101, 6.292], [4.159, 0.724, 10.298], [4.951, 3.144, 5.553], [3.866, 0.668, 8.708], [1.1, 3.578, 8.57], [8.564, 9.489, 8.658], [5.426, 1.963, 6.57], [7.677, 7.682, 10.457], [0.949, 0.434, 11.945], [9.339, 2.092, 8.298], [1.422, 2.11, 6.462], [8.844, 5.83, 5.696], [1.598, 0.598, 7.043], [4.996, 7.664, 14.378], [3.795, 6.669, 11.648], [3.548, 5.086, 11.822], [9.036, 8.365, 6.354], [3.018, 7.393, 12.906], [6.899, 2.22, 7.136], [7.253, 4.285, 15.724], [2.257, 0.732, 8.521], [6.696, 6.488, 10.911], [8.365, 9.106, 10.185], [7.51, 6.721, 7.79], [4.508, 1.939, 7.924], [8.569, 0.456, 6.401], [0.924, 6.312, 14.376], [0.177, 1.119, 15.893], [5.689, 4.797, 7.316], [1.989, 3.131, 12.904], [2.621, 10.382, 6.007], [6.006, 6.187, 8.089], [9.541, 4.578, 6.411], [8.461, 1.982, 6.916], [7.098, 8.889, 13.419], [5.833, 5.962, 9.653], [9.848, 9.2, 10.793], [9.264, 9.726, 7.191], [10.38, 6.955, 13.282], [3.323, 4.021, 13.06], [1.624, 3.633, 7.017], [0.543, 8.395, 12.794], [10.381, 9.79, 12.201], [5.227, 0.574, 5.755], [7.479, 10.174, 11.028], [0.638, 4.596, 6.152], [10.014, 5.794, 12.214], [5.017, 7.252, 7.368], [9.122, 10.273, 13.159], [5.742, 7.02, 15.629], [9.304, 4.631, 8.045], [4.519, 5.859, 5.218], [5.155, 7.275, 5.741], [0.322, 10.137, 7.236], [4.429, 6.949, 16.61], [3.37, 7.501, 10.39], [6.736, 7.377, 5.358], [4.606, 2.998, 12.926], [4.384, 8.617, 5.32], [4.37, 9.854, 7.866], [9.109, 7.406, 14.165], [9.691, 3.784, 10.467], [9.027, 4.547, 11.758], [8.979, 3.137, 5.895], [5.512, 6.996, 11.952], [10.008, 3.449, 8.93], [4.943, 9.69, 12.478], [8.682, 3.43, 12.838], [3.75, 2.816, 21.261], [1.879, 1.061, 18.718], [8.993, 1.405, 20.776], [3.752, 1.443, 22.736], [2.003, 3.934, 20.959], [4.156, 7.822, 18.974], [0.251, 2.819, 21.257], [7.116, 2.89, 14.863], [6.458, 1.375, 16.34], [0.361, 2.763, 19.051], [5.499, 1.405, 20.775], [3.748, 6.703, 22.706], [10.041, 5.298, 18.256], [2.604, 9.06, 15.289], [7.348, 8.294, 19.132], [2.005, 9.19, 20.947], [5.977, 4.444, 18.793], [3.071, 0.77, 13.185], [7.251, 4.264, 22.78], [3.368, 4.919, 14.502], [3.747, 4.261, 22.782], [0.254, 8.073, 21.228], [5.499, 5.412, 22.345], [8.999, 3.93, 20.965], [1.231, 4.232, 16.825], [3.756, 9.499, 22.766], [9.003, 0.149, 22.353], [0.828, 8.779, 17.474], [5.498, 3.931, 20.969], [0.253, 4.264, 22.774], [7.253, 8.07, 21.232], [2.861, 0.456, 15.12], [0.25, 6.703, 22.699], [5.496, 6.658, 20.753], [0.034, 0.192, 18.605], [8.868, 6.853, 18.654], [5.508, 9.188, 20.95], [2.003, 6.663, 20.749], [9.567, 2.012, 16.607], [7.374, 0.123, 15.231], [7.248, 1.445, 22.737], [0.255, 9.501, 22.766], [0.252, 1.444, 22.726], [9.026, 1.54, 18.586], [3.755, 8.071, 21.229], [7.248, 6.704, 22.708], [4.798, 1.138, 12.178], [6.715, 8.139, 16.36], [6.836, 1.257, 12.841], [7.623, 0.521, 17.777], [8.995, 6.66, 20.75], [7.257, 9.5, 22.771], [6.282, 3.585, 16.932], [3.763, 2.206, 19.063], [0.081, 7.99, 19.112], [2.002, 5.412, 22.338], [8.768, 4.76, 15.877], [7.248, 2.817, 21.262], [7.288, 2.865, 19.206], [8.454, 8.914, 15.286], [9.0, 5.411, 22.34], [4.145, 5.036, 18.295], [7.145, 5.834, 18.315], [5.506, 0.149, 22.354], [2.006, 1.407, 20.774], [0.042, 5.698, 16.209], [9.003, 9.188, 20.948], [2.006, 0.149, 22.351], [6.408, 5.605, 15.278], [5.7, 8.783, 18.202], [2.907, 7.078, 14.867], [1.616, 7.058, 16.721], [0.891, 1.205, 14.44], [9.42, 7.609, 16.799], [4.491, 1.391, 15.789], [1.678, 1.416, 16.663], [0.463, 4.052, 18.169], [7.593, 2.59, 13.414], [7.597, 5.274, 11.428], [5.6, 8.398, 13.074], [1.563, 1.619, 12.937], [3.408, 3.706, 16.504], [10.226, 9.984, 16.0], [2.775, 9.315, 11.473], [2.412, 9.803, 18.092], [4.938, 1.208, 19.249], [5.226, 0.172, 18.17], [3.951, 6.549, 18.094]]}, "structure_after_r2SCAN": {"cell_angstrom": [10.5, 10.5, 28.0], "elements": "Si O Si Si Si O O Si O O Si O O O O O Si O Si O O O O Si O Si Si O O O O Si O O O Si Si Si O O O Si Si Si Si O Si O O O O O O Si O O Si O O O O O O O O O Si O O Si O O Hf Hf O O O O Hf O Hf O O O O O O O Hf O O O O Hf Hf O O O Hf Hf O O Hf Hf O O O Hf O O O O O O O Hf Hf O Hf O O O O O O O O Hf O Hf O Hf Hf O O Hf O Hf O Hf O Hf Hf O O O O O Be Be O Be Be Ca O Ca O Be O Be", "tags": "0001010000011000011101010110001101000011101101101010110000110100111010112122212111221112112122221221222122112211222122111122111212112112212211111111111111111111", "positions_angstrom": [[4.517, 4.554, 6.21], [3.075, 4.313, 6.903], [4.161, 9.939, 6.227], [7.775, 10.005, 12.743], [8.043, 7.101, 6.292], [4.256, 0.599, 10.289], [4.951, 3.144, 5.553], [3.866, 0.668, 8.708], [1.1, 3.578, 8.57], [8.564, 9.489, 8.658], [5.426, 1.963, 6.57], [7.881, 7.545, 10.436], [1.242, 0.154, 12.024], [9.339, 2.092, 8.298], [1.422, 2.11, 6.462], [8.844, 5.83, 5.696], [1.598, 0.598, 7.043], [5.369, 7.292, 14.448], [4.016, 6.462, 11.635], [3.778, 4.871, 11.772], [9.036, 8.365, 6.354], [3.294, 7.177, 12.935], [6.899, 2.22, 7.136], [7.743, 3.869, 15.819], [2.257, 0.732, 8.521], [6.867, 6.377, 10.879], [8.518, 9.002, 10.174], [7.51, 6.721, 7.79], [4.508, 1.939, 7.924], [8.569, 0.456, 6.401], [1.19, 6.052, 14.388], [0.634, 0.674, 15.988], [5.689, 4.797, 7.316], [2.246, 2.874, 12.866], [2.621, 10.382, 6.007], [6.006, 6.187, 8.089], [9.541, 4.578, 6.411], [8.461, 1.982, 6.916], [7.353, 8.616, 13.428], [5.926, 5.92, 9.652], [10.029, 9.096, 10.736], [9.264, 9.726, 7.191], [10.583, 6.73, 13.376], [3.581, 3.764, 12.972], [1.624, 3.633, 7.017], [0.701, 8.128, 12.75], [10.597, 9.566, 12.183], [5.227, 0.574, 5.755], [7.641, 10.007, 11.098], [0.638, 4.596, 6.152], [10.1, 5.6, 12.33], [5.017, 7.252, 7.368], [9.38, 10.105, 13.141], [6.084, 6.55, 15.665], [9.304, 4.631, 8.045], [4.519, 5.859, 5.218], [5.155, 7.275, 5.741], [0.322, 10.137, 7.236], [4.734, 6.2, 16.524], [3.529, 7.293, 10.402], [6.736, 7.377, 5.358], [4.884, 2.764, 12.848], [4.384, 8.617, 5.32], [4.37, 9.854, 7.866], [9.391, 7.23, 14.347], [9.758, 3.69, 10.487], [9.106, 4.399, 11.799], [8.979, 3.137, 5.895], [5.704, 6.839, 11.958], [10.008, 3.449, 8.93], [5.165, 9.454, 12.535], [8.755, 3.266, 12.85], [4.396, 2.173, 21.383], [2.501, 0.547, 18.809], [9.639, 0.762, 20.898], [4.398, 0.801, 22.858], [2.649, 3.291, 21.081], [5.006, 7.375, 18.901], [0.897, 2.176, 21.379], [7.562, 2.472, 14.99], [6.847, 0.97, 16.506], [0.966, 2.164, 19.133], [6.144, 0.762, 20.897], [4.394, 6.061, 22.829], [10.686, 4.712, 18.274], [3.042, 8.75, 15.374], [8.03, 7.651, 19.296], [2.651, 8.548, 21.069], [6.556, 3.887, 18.974], [3.391, 0.569, 13.222], [7.896, 3.621, 22.902], [3.658, 4.657, 14.409], [4.393, 3.619, 22.904], [0.899, 7.431, 21.35], [6.144, 4.769, 22.467], [9.645, 3.288, 21.087], [1.814, 3.662, 16.792], [4.402, 8.857, 22.888], [9.649, -0.494, 22.475], [1.353, 8.323, 17.599], [6.144, 3.289, 21.092], [0.898, 3.621, 22.896], [7.899, 7.428, 21.354], [3.308, 0.141, 15.138], [0.896, 6.061, 22.821], [6.142, 6.016, 20.875], [0.643, -0.407, 18.745], [9.54, 6.256, 18.773], [6.154, 8.546, 21.072], [2.648, 6.021, 20.871], [10.005, 1.494, 16.802], [7.707, -0.263, 15.359], [7.894, 0.803, 22.859], [0.9, 8.858, 22.888], [0.898, 0.802, 22.849], [9.543, 0.797, 18.685], [4.4, 7.428, 21.351], [7.894, 6.061, 22.83], [5.081, 0.892, 12.132], [7.022, 7.632, 16.525], [7.058, 0.982, 12.96], [8.311, -0.486, 17.829], [9.64, 6.017, 20.872], [7.903, 8.858, 22.893], [6.811, 3.16, 17.064], [4.394, 1.719, 19.254], [0.764, 7.377, 19.229], [2.648, 4.769, 22.46], [9.256, 4.354, 15.951], [7.894, 2.175, 21.384], [7.813, 2.092, 19.265], [8.85, 8.591, 15.628], [9.646, 4.769, 22.462], [4.811, 4.607, 18.458], [7.868, 5.145, 18.582], [6.151, -0.493, 22.476], [2.652, 0.764, 20.896], [0.617, 5.153, 16.24], [9.649, 8.546, 21.07], [2.652, -0.493, 22.474], [6.85, 5.163, 15.352], [6.541, 8.49, 18.372], [3.257, 6.753, 14.862], [2.054, 6.601, 16.714], [1.3, 0.933, 14.548], [9.888, 7.194, 16.989], [4.957, 1.07, 15.848], [2.124, 0.823, 16.776], [1.043, 3.419, 18.162], [7.83, 2.28, 13.476], [7.709, 5.132, 11.404], [5.871, 8.147, 13.116], [1.894, 1.343, 12.994], [4.098, 3.631, 16.413], [10.691, 9.554, 16.064], [3.013, 9.107, 11.493], [2.995, 9.266, 18.259], [5.613, 0.792, 19.37], [5.892, -0.105, 18.19], [4.664, 6.096, 18.117]]}, "run_times": ["melt and quench of 2 cells with the learned potential PET-MAD, 64 runs (160 atoms): 3,147 to 11,234 s each on 4 vCPUs (AMD EPYC, Intel Xeon).", "r²SCAN relaxation, 128 runs (160 atoms): 100 to 1,109 s each on 16 vCPUs (AMD EPYC, Intel Xeon).", "HSE06 single point, 4 runs (160 atoms): 388 to 697 s each on 16 vCPUs (AMD EPYC, Intel Xeon)."]}